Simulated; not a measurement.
{"formula": "Cs2MgBr4", "space_group": "P2_1/m", "property": "refractive index and optical absorption", "method": {"name": "r²SCAN+rVV10 by independent particles, moved to HSE06's gap, without excitons, local fields, phonons or spin–orbit coupling", "program": "dft", "known_error": "In our tests on 54 crystals with direct gaps over 1.2 eV, it missed the refractive index measured below the gap by 3% on average, while Abbe numbers were about a quarter too high, and absorption near the edge was often only half the measured."}, "notes": ["The onsets rest on HSE06's gap, which is too narrow in such halides, and leave out excitons, which lower a real edge and so take back part of that error. In our tests on five, that gap lay from 1.5 eV under the measured edge of absorption to 0.3 above it.", "The remaining notes are on the crystal's structure and ground state.", "The gap of a halide in r²SCAN+rVV10 is typically 25 to 35% too narrow, by our tests."], "caution": "Some of these results are doubtful; see the notes after them.", "structure": {"cell": {"a": 7.271, "b": 7.629, "c": 10.323, "beta": 110.8}, "sites": [["Cs", "2e", 0.1598, 0.25, 0.3997], ["Cs", "2e", 0.3096, 0.25, 0.9723], ["Mg", "2e", 0.6784, 0.25, 0.7699], ["Br", "2e", 0.8449, 0.25, 0.0301], ["Br", "2e", 0.9171, 0.25, 0.6496], ["Br", "4f", 0.4589, 0.5081, 0.7085]], "relaxed_in": "r²SCAN+rVV10", "starting_structure": "a calculated one from the Alexandria database"}, "values": {"refractive_index_at_long_wavelengths": 1.68, "electronic_permittivity": 2.83, "refractive_index_at_589_nm": 1.71, "refractive_index_at_589_nm_by_polarisation": {"along b": 1.7, "nearly perpendicular to the bc plane": 1.71, "at 5° from c": 1.71}, "birefringence_at_long_wavelengths": 0.011, "birefringence_at_589_nm": 0.012, "abbe_number": 38, "onset_of_direct_absorption_at_1_per_μm_eV": 5.68, "onset_above_band_gap_eV": 0.29, "onset_of_direct_absorption_at_10_per_μm_eV": 6.59, "direct_absorption_at_589_nm_per_μm": 0, "efficiency_of_an_ideal_solar_cell_0.5_μm_thick_by_direct_absorption_percent": 0.0}, "ground_state": {"method": "r²SCAN+rVV10", "program": "dft", "energy_above_hull_meV_per_atom": 30, "magnetic_order": "none"}, "notes_on_the_results": {"notes": ["Every transition is moved up by 0.58 eV, which makes the least direct gap 5.39 eV, as in HSE06. That is also its band gap.", "The transition across r²SCAN+rVV10's least direct gap, at Γ, is allowed: its Kane energy 2|p|²/m is 1.27 eV, as a mean over polarisations.", "Some polarisation reaches 1 per μm at 5.44 eV, and at 5.86 eV all of them do, a spread of 0.42 eV. The first polarisation lies along b and the last at 29° from a, 90° apart.", "Up to 12 eV, the mean ε₂, smoothed by 0.1 eV, has a peak of 4.4 at 7.8 eV.", "Spin–orbit coupling, which is left out, narrows the band gap by 0.08 eV, and may move the onsets by as much.", "The remaining notes are on the crystal's structure and ground state.", "Another structure of this formula, one built by analogy with a form of Cs₂CaBr₄, in space group I4/mmm, lies 16 meV per atom below the crystal."]}, "run_times": {"this_property": ["HSE06 single point with band energies (14 atoms, 12 k-points, bands at 6 k-points): 25 s on 16 vCPUs (Intel Xeon).", "r²SCAN+rVV10 single point with independent-particle optics (14 atoms, 30 k-points, 146 bands, k·p interpolation between the k-points): 1.7 min on 4 vCPUs (Intel Xeon).", "r²SCAN+rVV10 single point with independent-particle optics (14 atoms, 30 k-points, 1 k-point for the optics, 48 empty bands): 62 s on 4 vCPUs (Intel Xeon).", "Together these used 18 vCPU-minutes."]}}